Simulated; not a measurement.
{"formula": "HfCu2Zn3", "space_group": "P6_3/mmc", "property": "optical response and colour of a metal", "method": {"name": "r²SCAN", "program": "dft", "known_error": "In our tests on 21 metals, its reflectance near 633 nm missed the measured one by 4 percentage points in the median, but by 19 to 28 in copper, TiN and AuAl₂, and in an earlier test by 38 in VN."}, "notes": ["The spectrum is that of independent particles, without local fields or spin–orbit coupling. The free electrons' damping isn't calculated, but taken as 0.1 eV. The transitions between bands are smeared by 0.1 eV, and their lifetimes, which would smooth peaks and dips, are left out.", "A reflectance is a flat surface's at normal incidence, and the colour is that of its mirror reflection in daylight. They and ε are means over polarisations. The film is free-standing and has that mean ε, and the sunlight is AM1.5G. The sphere is far smaller than the wavelength, and a value for a range is a mean over photon energy. The dip is the lowest clear local minimum from 390 to 750 nm, and its place is only rough.", "r²SCAN puts the filled d bands of Cu too high, so any transitions from them begin too low, in a true metal by some tenths of an eV.", "The lowest plasmon is taken as the first energy at which ε₁ rises through zero with an ε₂ under 2, or under 5 if that zero is sharp. The strongest peak of energy loss can lie far higher. Over 8 eV ε₁ often grazes zero, so the plasmon can be many eV wide, and another zero could have counted. Its energy hasn't been tested against measurement."], "structure": {"cell": {"a": 4.155, "c": 11.578}, "sites": [["Hf", "2b", 0, 0, 0.25], ["Cu", "4f", "1/3", "2/3", 0.1378], ["Zn", "2a", 0, 0, 0], ["Zn", "4f", "1/3", "2/3", 0.5912]], "relaxed_in": "r²SCAN", "starting_structure": "a calculated one from the Alexandria database"}, "values": {"unscreened_plasma_energy_of_free_electrons_eV": 4.81, "least_unscreened_plasma_energy_over_polarisations_eV": 3.87, "polarisation_of_plasmon_and_onset": "across c", "lowest_plasmon_eV": 14.17, "interband_onset_eV": null, "reflectance_percent": {"450 nm": 41, "550 nm": 61, "633 nm": 64, "650 nm": 65}, "permittivity_at_633_nm": {"ε1": -9.9, "ε2": 21}, "dip_in_reflectance": {"wavelength_nm": 450, "reflectance_percent": 41}, "interband_ε2": {"0.5 eV": 33, "0.75 eV": 47, "1 eV": 41, "1.25 eV": 42, "1.5 eV": 38, "2 eV": 20, "3 eV": 12, "5 eV": 9.9}, "plasmonic_quality_−ε1/ε2_at_633_nm": 0.46, "colour_CIELAB": {"L*": 82, "a*": -2, "b*": 17, "C*": 17}, "sunlight_absorbed_by_an_opaque_piece_percent": 37, "daylight_through_a_10_nm_film_percent": 27, "width_of_hyperbolic_range_eV": 0.0, "absorption_of_a_small_sphere_in_water_um2_per_um3": {"400 to 700 nm": 17, "700 to 1350 nm": 4.0}, "mean_interband_ε2_from_800_to_2500_nm": 42}, "ground_state": {"method": "r²SCAN", "program": "dft", "energy_above_hull_meV_per_atom": 44, "magnetic_order": "none"}, "notes_on_the_results": {"notes": ["The free electrons' plasma energy is 4.81 eV (5.2 across c and 3.9 along c). The plasmon is given for light polarised across c, where the crystal conducts best. That polarisation's ε₁ first rises through zero at 2.60 eV, but with an ε₂ of 7.4 that is too damped to count as a plasmon. The lowest zero that is sharp, or has little loss, is the plasmon at 14.17 eV.", "Up to 8 eV, the mean ε₂ of the transitions between bands has local peaks of 48 at 0.7 eV and 15 at 3.2 eV. For light polarised across c, the ε₂ of the transitions between bands is already over 1 at 0.3 eV, the lowest energy that is looked at, so no onset is given. A clear window, in which it stays under 1 just above the plasmon, is looked for only where the plasmon lies under 5 eV.", "At 633 nm, depending on the polarisation, it reflects 62% across c and 69% along c, a contrast of 7 points.", "Between 0.5 and 5 eV, a small sphere of it in water absorbs with its most prominent peak at 2.56 eV, where its cross-section for each volume is 26 μm² per μm³ and ε is −0.68 + 7.7i for the polarisation that absorbs most. By 5 eV that cross-section has risen further, to 53. The sphere's plasmon needs ε₁ near −3.5 and a small ε₂.", "From 2.60 eV to 3.74 eV, ε₁ is negative for one polarisation and positive for another, and that is the widest of several such stretches. But to count as hyperbolic it has to be larger in size than ε₂ in both, and no such range is 0.05 eV wide. Within that stretch it comes nearest at 2.79 eV, where ε is 5.2 + 7.2i across c and −8.1 + 12i along c."]}, "run_times": {"this_property": ["r²SCAN single point with independent-particle optics (12 atoms, 484 k-points, 166 bands, k·p interpolation between the k-points): 3.1 min on 4 vCPUs (Intel Xeon)."]}}